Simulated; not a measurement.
{"formula": "Ti2Rh5Ir", "space_group": "Pbam", "property": "plasma frequency and Fermi velocity", "method": {"name": "r²SCAN", "program": "The DFT code and BoltzTraP2 26.3.1", "known_error": "In our tests on 28 metals, its plasma frequencies missed the measured ones by 13% in the median and were mostly too high, most of all in the magnets Fe and FeSn, at 1.7 and 2.6 times the measured."}, "notes": ["BoltzTraP2 interpolated the bands from 2771 irreducible k-points. The sums over the Fermi surface are at 300 K, without spin–orbit coupling. The plasma frequency is Drude's, unscreened. All electrons are taken to have one mean free path λ, which isn't calculated. Correlations that make electrons heavier are left out."], "structure": {"cell": {"a": 5.412, "b": 10.826, "c": 3.823}, "sites": [["Ti", "4g", 0.2493, 0.3752, 0], ["Rh", "2b", 0, 0, 0.5], ["Rh", "4g", 0.2503, 0.6245, 0], ["Rh", "4h", 0.0003, 0.2509, 0.5], ["Ir", "2d", 0, 0.5, 0.5]], "relaxed_in": "r²SCAN", "starting_structure": "a calculated one from the Alexandria database"}, "values": {"plasma_frequency_eV": 5.03, "rms_fermi_velocity_1e5_m_per_s": 4.2, "resistivity_times_mean_free_path_1e-16_ohm_m2": 8.97, "lowest_plasma_frequency_eV": 4.84, "highest_plasma_frequency_eV": 5.36, "resistivity_times_mean_free_path_along_best_axis_1e-16_ohm_m2": 8.09, "resistivity_times_mean_free_path_along_worst_axis_1e-16_ohm_m2": 9.71}, "ground_state": {"method": "r²SCAN", "program": "dft", "energy_above_hull_meV_per_atom": 0, "magnetic_order": "none"}, "notes_on_the_results": {"notes": ["The plasma frequency is 5.36 eV along a, 4.89 along b and 4.84 along c, with a root mean square of 5.03. On their own k-mesh, these sums have 0.77 states per eV and atom at the Fermi level.", "The resistivity times λ is 8.09 × 10⁻¹⁶ Ω m² along a, 9.27 along c and 9.71 along b, with a harmonic mean of 8.97."]}, "run_times": {"this_property": ["r²SCAN single point with band energies, 14 runs (16 atoms, 210 k-points): from 11 s (bands at 70 k-points) to 36 s (bands at 320 k-points) on 16 vCPUs (AMD EPYC), summing to 6.5 min.", "BoltzTraP2, band interpolation and Boltzmann transport, 5 runs (16 atoms): from 4 s (16 bands, 70 irreducible k-points) to 47 s (18 bands, 2,771 irreducible k-points) on 4 vCPUs (AMD EPYC), summing to 73 s.", "Together these used 1.8 vCPU-hours."]}}